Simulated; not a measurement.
{"formula": "Cs2PbCrBr6", "space_group": "I4/mmm", "property": "Bader charges", "method": {"name": "r²SCAN+U+rVV10 (U = 1 eV on Cr), with Bader's analysis of the density", "program": "our DFT code", "known_error": "In our tests on over 100 crystals, our DFT code's and VASP's mean charges of an element differed by 0.01 e in the median, and by about 0.3 e at most, in perchlorates, where our DFT code's match a calculation with all the electrons."}, "notes": ["A Bader charge is not an oxidation state: in a salt it's usually smaller, and in an alloy it also counts how the atoms share the space.", "Our own script averages the atoms' charges, and gives any maximum of the density on a bond between two like atoms of a non-metal or metalloid to those atoms.", "The values leave out spin–orbit coupling.", "The remaining notes are on the crystal's structure and ground state.", "In our tests on five chlorides and bromides, the gap in r²SCAN with a U was up to 1.5 eV too narrow.", "r²SCAN+U+rVV10 can choose the wrong magnetic order, or give one to a crystal that really has none.", "With a U, an order of the d orbitals can distort a crystal far more than it really does."], "caution": "The crystal's structure or ground state is in some doubt; see the notes after the results.", "structure": {"cell": {"a": 7.976, "c": 10.986}, "sites": [["Cs", "4d", 0, 0.5, 0.25], ["Pb", "2a", 0, 0, 0], ["Cr", "2b", 0, 0, 0.5], ["Br", "4e", 0, 0, 0.2693], ["Br", "8h", 0.2611, 0.2611, 0]], "relaxed_in": "r²SCAN+U+rVV10 (U = 1 eV on Cr)", "starting_structure": "a calculated one from the Alexandria database"}, "values": {"mean_charges_e": {"Cs": 0.87, "Pb": 1.2, "Cr": 1.3, "Br": -0.71}, "mean_basin_volumes_Å3": {"Cs": 40.7, "Pb": 23.7, "Cr": 12.0, "Br": 38.7}}, "ground_state": {"method": "r²SCAN+U+rVV10", "program": "our DFT code", "energy_above_hull_meV_per_atom": 34, "magnetic_order": "antiferromagnetic", "kind_of_order_is_decided_in_this_method": false}, "notes_on_the_results": {"notes": ["The remaining notes are on the crystal's structure and ground state.", "The crystal's relaxation began in space group Fm-3m with 10 atoms in the primitive cell, and didn't keep that symmetry.", "The magnetic order is undecided, since the lowest states are too close to rank with confidence. The spins lie 7.9 Å or more apart and hardly couple, so they would be paramagnetic at all but the lowest temperatures."]}, "run_times": {"this_property": ["Our DFT code, r²SCAN+U+rVV10 single point with Bader charges (20 atoms, 150 k-points, spin-polarised): 24 s on 16 vCPUs (AMD EPYC)."]}}